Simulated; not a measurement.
{"formula": "C6H14Cl5MoN2O2", "space_group": "P-1", "property": "band gap", "method": {"name": "HSE06, without phonons or spin–orbit coupling", "program": "dft", "known_error": "In our one test on a magnet of a 4d or 5d metal HSE06's gap was about 2 eV wider than the measured one, and in 44 magnetic insulators of 3d metals it missed by 0.7 eV on average."}, "notes": ["Excitations within a partly filled d shell can absorb light far below this gap.", "An atomic sphere holds only a third to three quarters of a 4d or 5d ion's spin.", "Coordinates of k are in the reciprocal axes of the conventional cell.", "The remaining notes are on the crystal's structure and ground state.", "r²SCAN+rVV10 can choose the wrong magnetic order, or give one to a crystal that really has none."], "caution": "The crystal's structure or ground state is in some doubt; see the notes after the results.", "values": {"band_gap_eV": 2.98, "gap_type": "direct", "valence_top_at": "Γ", "conduction_bottom_at": "Γ", "least_direct_gap_eV": 2.98, "sizes_of_the_largest_moments_within_atomic_spheres_μB": {"Mo": 0.4}}, "structure": {"cell": {"a": 8.692, "b": 8.903, "c": 11.248, "alpha": 96.73, "beta": 102.8, "gamma": 120.18}, "sites": [["N", "2i", 0.0187, 0.3224, 0.23], ["N", "2i", 0.4298, 0.248, 0.7747], ["H", "2i", 0.126, 0.5593, 0.3683], ["H", "2i", 0.0831, 0.6315, 0.6269], ["H", "2i", 0.0988, 0.7189, 0.9636], ["H", "2i", 0.0308, 0.1437, 0.107], ["H", "2i", 0.021, 0.5046, 0.8646], ["H", "2i", 0.1347, 0.3841, 0.4257], ["H", "2i", 0.2306, 0.7016, 0.8678], ["H", "2i", 0.2662, 0.9679, 0.698], ["H", "2i", 0.2805, 0.0501, 0.8568], ["H", "2i", 0.2672, 0.1522, 0.5877], ["H", "2i", 0.2981, 0.5945, 0.0982], ["H", "2i", 0.4803, 0.6416, 0.032], ["H", "2i", 0.4752, 0.0536, 0.8282], ["H", "2i", 0.4162, 0.4791, 0.1217], ["Mo", "2i", 0.2143, 0.9514, 0.2732], ["C", "2i", 0.0518, 0.4143, 0.3576], ["C", "2i", 0.0646, 0.2035, 0.2074], ["C", "2i", 0.0889, 0.6489, 0.8733], ["C", "2i", 0.357, 0.0661, 0.7896], ["C", "2i", 0.3695, 0.2696, 0.6673], ["C", "2i", 0.432, 0.6056, 0.1119], ["O", "2i", 0.1404, 0.1596, 0.2925], ["O", "2i", 0.2608, 0.7919, 0.2465], ["Cl", "2i", 0.0698, 0.8603, 0.4299], ["Cl", "2i", 0.0956, 0.2271, 0.8836], ["Cl", "2i", 0.3393, 0.0968, 0.1183], ["Cl", "2i", 0.4408, 0.4729, 0.6428], ["Cl", "2i", 0.4996, 0.1761, 0.4336]], "relaxed_in": "r²SCAN+rVV10", "starting_structure": "a measured one from the Crystallography Open Database"}, "ground_state": {"method": "r²SCAN+rVV10", "program": "dft", "energy_above_hull_meV_per_atom": 184, "band_gap_eV": 1.79, "magnetic_order": "antiferromagnetic", "kind_of_order_is_decided_in_this_method": false}, "notes_on_the_results": {"notes": ["The valence bands are as high at the zone-boundary point k = (0, 0, 0.5), to within 0.01 eV.", "The conduction bands are as low at the zone-boundary point k = (0.5, 0, −0.5), to within 0.01 eV.", "The remaining notes are on the crystal's structure and ground state.", "The magnetic order is undecided, since the lowest states are too close to rank with confidence.", "The gap depends on the order: in r²SCAN+rVV10 and on the same k-points, another state, with a net moment of 1.0 μB per formula unit, has a gap that is 0.07 eV narrower."]}, "run_times": {"this_property": ["HSE06 single point with band energies (60 atoms, 18 k-points, bands at 7 k-points, spin-polarised): 2.9 min on 32 vCPUs (Intel Xeon)."]}}